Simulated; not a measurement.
{"fragment": "I", "formula": "I", "covered_by": "O*, 22 in the cell, or 20.5 a nm²", "face": "RuAl(100)", "about": "Part of a network of reactions for the thermal atomic layer deposition of RuAl on itself. The slab was cut from the crystal at rev-vdW-DF2's lattice (a = 2.993 Å), and is 8.8 Å thick, with its lowest 57% of atoms held and Al outermost. In rev-vdW-DF2 it had the lowest surface energy of 8 endings of 5 low-index faces that aren't polar, each in its smallest cell, at chemical potentials midway between those of the film's equilibria with its two neighbouring solids. In rev-vdW-DF2's tests of this slab with Cl, CO and an adatom, a finer k-mesh than the energies' moved an energy of adsorption by up to 0.02 eV (0.9%), a wider cell (where the site was the same) by 0.02 eV (0.9%), and more held layers by 0.02 eV (1.2%), where the percentages are of those energies' mean size.", "method": "Plane-wave PAW DFT in our DFT code. rev-vdW-DF2 made the structures and vibrations, from starts that learned potentials proposed, and r²SCAN+rVV10, optB88-vdW and RPBE are single points on those structures. optB88-vdW is close kin to rev-vdW-DF2, so their agreement shows little. RPBE has no dispersion, so it binds large fragments too weakly, to the slab and to each other. A star marks what is adsorbed. Energies are electronic, with no zero-point energy unless they say so. PET-MAD ran with D3 dispersion. The slab is Al48Ru36, with its lowest 48 atoms held, in a cell of 1.07 nm² by 25 Å, with a dipole correction. Its k-mesh is 2×2 shifted for structures and 3×3 for energies, which are extrapolated from a Gaussian smearing of 0.2 eV. Each energy had a search for lower electronic states. rev-vdW-DF2's also tested for a magnet, and the other methods have spin only where it found one. In a bond or a structure the slab's atoms are marked (s) and the layer's (l), and z is from the slab's highest atom under the layer alone. Atoms count as bonded within 1.22 times the sum of their covalent radii plus 0.1 Å, and hollows of different stacking aren't told apart. Wavenumbers are with the slab held still, so by the reduced mass the stretch of a bond to one of its atoms is too low, by up to about half where that atom is much the lighter. The layer is held still too, so the stretch of a heavy atom's bond to one of its light atoms can be several times too low. The layer's copies are spectators, and whatever the equation names is added to them. Every structure has that same count, which stay whole on the slab but are arranged anew, and its energy is taken against the layer alone, as its own search arranged it, which needn't be the lowest way. What is added can squeeze the spectators into the rest of a small cell, which can cost more than on a wide face at this coverage. Only a metal atom that is added, bare or in a complex, may bond to spectators, and not if one of its ligands is their like. Any other bond to one counts as another species, and so as another step. Whether such a layer would form, or last at a process's temperature, isn't tested here.", "the_layer_alone_in_rev-vdW-DF2": {"copies_by_their_bonds": {"O to 2 Al and 2 Ru": 10, "O to 2 Al": 8, "O to 3 Al": 3, "O to 3 Al and 1 Ru": 1}, "copies_under_a_slab_atom": 10, "it_rebuilds_the_face": "It moves atoms of the slab by up to about 1.5 Å."}, "known_errors": ["Against 9 binding energies of H, O and small molecules on Ru, Rh and Ir, derived from measurements, the mean absolute error was 0.33 eV (29% of the mean size) in rev-vdW-DF2, 0.49 (43%) in r²SCAN+rVV10, 0.33 (29%) in optB88-vdW and 0.29 (25%) in RPBE. In rev-vdW-DF2, all of them were too strong. RPBE's error is mostly that of NH₃ and two alkanes, which it binds too weakly or not at all. In rev-vdW-DF2, 7 differences between them of over 0.2 eV (0.61 on average) were 25% off, and 100% had the right sign. So rev-vdW-DF2 missed our pass mark (0.2 eV and 25%, with differences under 50% off and 85% right in sign). Trends between faces are barely tested. No measured case had a halogen, a precursor or a large ligand, or was on Mo or a compound.", "That check is of clean faces. Among spectators only two values were checked, water's binding among O on Ru and CO's barrier to burning among O on Rh (with 0.44 of a layer, against the measured 0.5), and the mean absolute error was 0.18 eV (20% of the mean size) in rev-vdW-DF2, 0.33 (37%) in r²SCAN+rVV10, 0.18 (21%) in optB88-vdW and 0.27 (30%) in RPBE. These are too few for a pass.", "A lower arrangement may exist. A fragment that is no step's reactant has seldom had such a start.", "It found one for 1 of the 2 that had none.", "In 14 random cases with no spin in the narrower cells, VASP's r²SCAN+rVV10 gave the saddles' heights over their two ends within 0.008 eV of this program's on average (1.0% of their mean size), and 0.04 eV at worst."], "search": "The learned potential PET-MAD relaxed 56 starts, and then 32 changes to the lowest. Some were set aside, as two spectators came within bonding distance (22 starts); one of the slab's atoms left its site (16 starts); it bonded to a spectator (4 starts). Another learned potential relaxed the lowest again. DFT relaxed 4 of the proposed structures.", "reaction": "I(g) → I*", "its_energy_eV": {"clean": {"rev-vdW-DF2": -3.11, "r²SCAN+rVV10": -3.1, "optB88-vdW": -3.16, "RPBE": -2.76}}, "in_rev-vdW-DF2": {"bonded": "I to 2 Al", "bonded_on_the_clean_face": "I to 1 Al", "bonds_to_the_slab_Å": {"I1–Al(s)": [2.61, 2.67]}, "bader_charge_e": -0.63, "work_function_eV": {"the_layer_alone": 6.6, "with_it": 6.44}, "wavenumbers_cm-1": "76 99 137", "to_the_nearest_spectators_Å": ["I1–O(l) 3.14", "I1–O(l) 3.17", "I1–O(l) 3.46"]}, "notes_on_the_results": {"doubts": ["I*, with the layer, moves an atom of the slab by about 1.43 Å, so it doesn't simply lie on the face as that was cut."]}, "run_times": ["a search for a fragment's layers with the learned potential PET-MAD (109 atoms): 3,048 s on 16 vCPUs (AMD EPYC).", "anneals by molecular dynamics, and relaxations with a learned potential, and not DFT (106 atoms): 99 s on one shared H100.", "relaxations with a learned potential, and not DFT, 2 runs (106 to 107 atoms): 2 s each on one shared H100.", "rev-vdW-DF2 relaxation of a slab in our DFT code, 9 runs (106 to 107 atoms): 50 to 412 s each on 16 vCPUs (AMD EPYC, Intel Xeon).", "rev-vdW-DF2 single point on a slab in our DFT code, with a search for lower electronic states, 5 runs (106 to 107 atoms): 62 to 267 s each on 16 vCPUs (AMD EPYC, Intel Xeon).", "a search for a fragment's poses with the learned potential PET-MAD (85 atoms): 62 s on 16 vCPUs (AMD EPYC).", "a search for a fragment's poses among spectators with the learned potential PET-MAD (107 atoms): 488 s on 16 vCPUs (AMD EPYC).", "r²SCAN+rVV10 single point on a slab in our DFT code, with a search for lower electronic states, 3 runs (106 to 107 atoms): 94 to 372 s each on 16 vCPUs (AMD EPYC, Intel Xeon).", "optB88-vdW single point on a slab in our DFT code, with a search for lower electronic states, 3 runs (106 to 107 atoms): 42 to 79 s each on 16 vCPUs (AMD EPYC).", "RPBE single point on a slab in our DFT code, with a search for lower electronic states, 3 runs (106 to 107 atoms): 39 to 45 s each on 16 vCPUs (AMD EPYC).", "rev-vdW-DF2 force constants of an adsorbate by finite differences in our DFT code (107 atoms): 93 s on 16 vCPUs (AMD EPYC)."]}